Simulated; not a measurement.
{"formula": "ErSeI", "space_group": "Pmmn", "property": "lattice thermal conductivity", "of": {"temperature_K": 300}, "method": {"name": "the phonons' Boltzmann equation with three-phonon, four-phonon and isotope scattering, and wave-like tunnelling between branches, on forces from r²SCAN+rVV10", "program": "Our DFT code, phono3py 4.13 and FourPhonon 1.3, with our own scripts for the force constants", "known_error": "In our test of r²SCAN+rVV10 near 300 K on 14 crystals of layers or chains, and none of molecules, it was typically a factor of 1.4 from the measured value, and mostly too high."}, "notes": ["The crystal is taken as perfectly ordered, and any mixing of its elements on one kind of site, as in a solid solution, would usually lower the conductivity, and greatly if their masses differ widely.", "The conductivity is a mean over directions, for the perfect lattice as it is at 0 K, whether or not that survives to this temperature.", "The force constants were fitted to the forces in 156 randomly displaced supercells, with Born charges found by perturbation theory in our DFT code with r²SCAN.", "Across weak bonds the value is the least sure: in three layered crystals, other random supercells moved it by 11 to 24%, and the ratio of the best direction to the worst by up to 37%.", "The strongest bonds set the cubic forces' share, which says little of a loosely held atom.", "The carriers' medians are weighted by the heat that each mode carries, and that of the free path needn't be the product of the other two. These medians follow whichever modes still carry the heat, so more scattering can raise them.", "The carriers' speed along a direction is only its part that way, and the figures that name no direction are of the mean.", "Branches are counted from the lowest at each wavevector.", "The phonons' mesh has 1,989 wavevectors, and a listed mode's share of the heat is that of all its equivalent wavevectors together. The modes nearest Γ also stand for the longer waves that the mesh misses, so their shares, and those of the lowest frequencies, depend on the mesh. The four-phonon rates are sampled at random, so the lifetime and share of a mode that is scattered mostly that way can be far off.", "Tunnelling between branches is in the conductivity, and is left out of the shares of the heat and of the medians.", "The grains' walls are taken to scatter every phonon. The values by axis within one grain include tunnelling.", "The 4f levels of Er, which scatter phonons and hold heat in a real crystal, are left out.", "Wavevectors q are in the reciprocal axes of the conventional cell.", "Our tests of these vibrations against measurement had no crystal with a partly filled 4f shell in the core.", "The values leave out spin–orbit coupling.", "The remaining notes are on the crystal's structure and ground state.", "Er is calculated as trivalent, with its 4f electrons held in the core, so their moment and levels are left out. Its PAW file is pslibrary's, regenerated with an added f projector that was set by agreement with VASP.", "The gap in r²SCAN+rVV10 is usually too narrow, but the 4f levels that are left out, above all Pr's and Tb's, can really lie inside a wide gap, and make the real one narrower still.", "With spin–orbit coupling a gap in r²SCAN+rVV10 is usually too narrow, so it needn't be nearer the real one than the gap without.", "The ground state's values with spin–orbit coupling are our DFT code's without it, plus the changes that VASP finds in r²SCAN, since our DFT code can't add it with our PAW files that hold 4f electrons in the core."], "caution": "The crystal's structure or ground state is in some doubt; see the notes after the results.", "values": {"conductivity_W_per_m_K": 2.7, "conductivity_by_axis_W_per_m_K": {"a": 4.1, "b": 3.3, "c": 0.57}, "isotopically_pure_conductivity_W_per_m_K": 2.7, "conductivity_in_100_nm_grains_W_per_m_K": 2.0, "conductivity_by_axis_within_one_100_nm_grain_W_per_m_K": {"a": 3.0, "b": 2.6, "c": 0.42}, "frequency_below_which_heat_is_carried_in_100_nm_grains_cm-1": {"50%": 53, "90%": 143}, "percent_of_heat_by_the_lowest_three_branches_in_100_nm_grains": 43, "lattice_thermal_diffusivity_mm2_per_s": 2.3, "isochoric_heat_capacity_MJ_per_m3_K": 1.18, "heat_carriers": {"median_free_path_nm": 16, "median_speed_km_per_s": 1.5, "median_lifetime_ps": 12, "percent_of_heat_capacity_that_carries_half_the_heat": 5.3}, "heat_carriers_along_the_best_direction": {"median_speed_km_per_s": 1.3, "median_lifetime_ps": 14, "percent_of_heat_capacity_that_carries_half_the_heat": 2.9}, "heat_carriers_along_the_worst_direction": {"median_speed_km_per_s": 0.75, "median_lifetime_ps": 19, "percent_of_heat_capacity_that_carries_half_the_heat": 0.76}, "frequency_below_which_heat_is_carried_cm-1": {"50%": 43, "90%": 121}, "percent_of_heat_by_frequency_cm-1": {"0 to 20": 19, "20 to 40": 29, "40 to 60": 17, "60 to 80": 14, "80 to 100": 7, "100 to 120": 5, "120 to 140": 2, "140 to 160": 4, "over 160": 4}, "percent_of_heat_by_branch": {"1": 13, "2": 20, "3": 20, "4": 6, "5": 7, "6": 7, "7 to 18": 27}, "modes_that_carry_the_most_heat": [{"branch": 3, "at": "q = (1/17, 0, 0)", "equivalent_wavevectors": 2, "frequency_cm-1": 15, "speed_km_per_s": 3.2, "lifetime_ps": 160, "percent_of_heat": 2.6}, {"branch": 2, "at": "q = (1/17, 0, 0)", "equivalent_wavevectors": 2, "frequency_cm-1": 9, "speed_km_per_s": 1.9, "lifetime_ps": 300, "percent_of_heat": 1.6}, {"branch": 3, "at": "q = (1/17, 1/13, 1/9)", "equivalent_wavevectors": 8, "frequency_cm-1": 23, "speed_km_per_s": 3.0, "lifetime_ps": 36, "percent_of_heat": 1.4}, {"branch": 3, "at": "q = (1/17, 1/13, 0)", "equivalent_wavevectors": 4, "frequency_cm-1": 22, "speed_km_per_s": 3.1, "lifetime_ps": 50, "percent_of_heat": 1.2}, {"branch": 2, "at": "q = (0, 1/13, 0)", "equivalent_wavevectors": 2, "frequency_cm-1": 9, "speed_km_per_s": 1.8, "lifetime_ps": 230, "percent_of_heat": 1.2}, {"branch": 3, "at": "q = (1/17, 0, 1/9)", "equivalent_wavevectors": 4, "frequency_cm-1": 17, "speed_km_per_s": 3.0, "lifetime_ps": 47, "percent_of_heat": 1.1}, {"branch": 3, "at": "q = (0, 1/13, 1/9)", "equivalent_wavevectors": 4, "frequency_cm-1": 20, "speed_km_per_s": 3.4, "lifetime_ps": 36, "percent_of_heat": 1.0}, {"branch": 2, "at": "q = (1/17, 1/13, 1/9)", "equivalent_wavevectors": 8, "frequency_cm-1": 16, "speed_km_per_s": 2.1, "lifetime_ps": 49, "percent_of_heat": 0.9}], "heat_capacity_weighted_anharmonic_linewidth_percent_of_frequency": 1.4, "cubic_forces_at_classical_thermal_displacements_percent_of_harmonic": 19, "four_phonon_percent_of_heat_carrying_phonons_scattering": 17, "tunnelling_percent_of_conductivity": 2}, "structure": {"origin_choice": 2, "cell": {"a": 4.162, "b": 5.569, "c": 8.831}, "sites": [["Er", "2a", 0.25, 0.25, 0.1246], ["Se", "2b", 0.25, 0.75, 0.0919], ["I", "2b", 0.25, 0.75, 0.6314]], "relaxed_in": "r²SCAN+rVV10", "starting_structure": "a calculated one from the Materials Project"}, "ground_state": {"method": "r²SCAN+rVV10", "program": "our DFT code", "energy_above_hull_meV_per_atom": 0, "magnetic_order_without_4f_moments": "none"}, "notes_on_the_results": {"notes": ["The conductivity would be 26% higher without four-phonon scattering, and 2% lower in the relaxation-time approximation.", "Our own correction for the longest sound waves, which phono3py's mesh samples poorly, gives 6% of the conductivity.", "By the fitted force constants, the lowest optical mode at Γ is 41 cm⁻¹, moving the atoms mostly along b, with 66% of its kinetic energy on I and 27% on Er; and the lowest mode of the waves that double the cell, at q = (0, 0, 1/2), is 20 cm⁻¹, moving the atoms mostly along a, with 49% of its kinetic energy on Er, 29% on I and 23% on Se. Under 40 cm⁻¹ the fit can be off by tens of cm⁻¹, and can hide a weak instability. A mode can be low because its atoms are heavy, so these shares needn't show which atom is held most loosely.", "A separate calculation of its harmonic spectrum, by frozen waves, found no imaginary mode at its own wavevectors.", "The remaining notes are on the crystal's structure and ground state.", "The ground state's band edges weren't searched for again with spin–orbit coupling, so its gap with that may be too wide."]}, "run_times": {"this_property": ["Drawing of randomly displaced supercells: 1 s on 4 vCPUs (AMD EPYC).", "Our DFT code, r²SCAN+rVV10 single point, 124 runs: from 13 s (18 atoms, 6 k-points) to 47 s (24 atoms, 2×2×2 k-mesh) on 4 vCPUs (AMD EPYC), summing to 48 min.", "Our DFT code, r²SCAN+rVV10 single point, 36 runs (30 atoms): from 8 s (6 k-points) to 18 s (2×2×2 k-mesh) on 16 vCPUs (AMD EPYC), summing to 7.7 min.", "Our DFT code, r²SCAN DFPT permittivity and Born charges with their ground state (6 atoms, 105 k-points, 192-point k-mesh for the field's response in a reduced basis, 720-point k-mesh for the sum of the electric susceptibility): 85 s on 16 vCPUs (AMD EPYC).", "phono3py and FourPhonon, phonon Boltzmann transport with three-phonon scattering and randomly sampled four-phonon processes, after a fit of force constants to given forces (6 atoms, 1,989 three-phonon q-points): 5.6 min on 16 vCPUs (Intel Xeon).", "Together these used 7.1 vCPU-hours."]}}